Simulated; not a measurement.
{"formula": "Pb2MnV2O8(OH)", "space_group": "P2_1/m", "property": "electric field gradients and quadrupole couplings", "method": {"name": "r²SCAN+U (U = 1.7 eV on Mn and 1 eV on V)", "program": "dft", "known_error": "In our tests on 74 crystals, none a known magnet or with a U, 83 quadrupole couplings lay typically 10% from the measured ones, but small ones can be far off, and in four salts with nearly degenerate d orbitals Fe's Mössbauer splittings were mostly 1.6 to 3 times too large."}, "notes": ["The gradients are for atoms at rest. Vzz is the tensor's principal value of largest size. A coupling is the size of eQVzz/h, for the isotope's tabulated quadrupole moment Q (Stone, IAEA, INDC(NDS)-0833, 2021). A site's number counts its element's sites in the structure's order.", "Spin–orbit coupling is left out, which can move the gradients at and beside Pb. In our tests it moved some heavy elements' by next to nothing, and Bi's in Bi₂Se₃ by over half.", "We haven't compared a gradient at Pb1 and Pb2 with measurement, so the known error doesn't cover it.", "The gradients are those of the magnetic state, whose order, uneven filling of the orbitals or slight distortion can give a site a gradient or an asymmetry that the structure's symmetry forbids. Where it makes a site's atoms differ, the largest is given. An NQR line leaves out the hyperfine field of that order, which would split it.", "Our tests had no ²H. Where water or a CH₃, NH₃ or NH₄ group turns, a measured coupling is an average, and can be far smaller.", "The remaining notes are on the crystal's structure and ground state.", "In our tests on oxides, the gap in r²SCAN with a U missed measured ones by 0.5 eV on average, and was about as often too wide as too narrow.", "r²SCAN+U can choose the wrong magnetic order, or give one to a crystal that really has none."], "caution": "Some of these results are doubtful; see the notes after them.", "structure": {"cell": {"a": 7.692, "b": 6.221, "c": 8.684, "beta": 110.64}, "sites": [["Pb", "2e", 0.2791, 0.25, 0.7498], ["Pb", "2e", 0.6646, 0.25, 0.577], ["Mn", "2a", 0, 0, 0], ["V", "2e", 0.0357, 0.25, 0.3356], ["V", "2e", 0.4488, 0.25, 0.1736], ["O", "2e", 0.2123, 0.25, 0.0661], ["O", "2e", 0.263, 0.25, 0.4536], ["O", "2e", 0.5523, 0.25, 0.0321], ["O", "2e", 0.8348, 0.25, 0.9248], ["O", "2e", 0.916, 0.25, 0.4622], ["O", "4f", 0.0187, 0.5178, 0.7872], ["O", "4f", 0.4835, 0.5289, 0.6984], ["H", "2e", 0.7349, 0.25, 0.9731]], "relaxed_in": "r²SCAN+U (U = 1.7 eV on Mn and 1 eV on V)", "starting_structure": "a measured one from the Crystallography Open Database"}, "values": {"sites": {"Pb1": {"Vzz_1e21_V_per_m2": -13.6, "asymmetry": 0.06}, "Pb2": {"Vzz_1e21_V_per_m2": -13.2, "asymmetry": 0.01}, "Mn": {"Vzz_1e21_V_per_m2": -3.22, "asymmetry": 0.44, "isotope": "55Mn", "quadrupole_coupling_size_MHz": 25.7, "highest_NQR_line_MHz": 7.44}, "V1": {"Vzz_1e21_V_per_m2": -1.4, "asymmetry": 0.53, "Vzz_axis": "towards a neighbouring O", "isotope": "51V", "quadrupole_coupling_size_MHz": 1.76, "highest_NQR_line_MHz": 0.366}, "V2": {"Vzz_1e21_V_per_m2": -1.66, "asymmetry": 0.64, "Vzz_axis": "at 43° to its shortest bond (to O)", "isotope": "51V", "quadrupole_coupling_size_MHz": 2.08, "highest_NQR_line_MHz": 0.427}, "O1": {"Vzz_1e21_V_per_m2": -2.99, "asymmetry": 0.59, "isotope": "17O", "quadrupole_coupling_size_MHz": 1.85, "highest_NQR_line_MHz": 0.524}, "O2": {"Vzz_1e21_V_per_m2": -1.13, "asymmetry": 0.97, "isotope": "17O", "quadrupole_coupling_size_MHz": 0.7, "highest_NQR_line_MHz": 0.186}, "O3": {"Vzz_1e21_V_per_m2": -1.76, "asymmetry": 0.63, "isotope": "17O", "quadrupole_coupling_size_MHz": 1.09, "highest_NQR_line_MHz": 0.306}, "O4": {"Vzz_1e21_V_per_m2": 7.31, "asymmetry": 0.99, "isotope": "17O", "quadrupole_coupling_size_MHz": 4.52, "highest_NQR_line_MHz": 1.2}, "O5": {"Vzz_1e21_V_per_m2": 2.64, "asymmetry": 0.44, "isotope": "17O", "quadrupole_coupling_size_MHz": 1.64, "highest_NQR_line_MHz": 0.474}, "O6": {"Vzz_1e21_V_per_m2": 4.57, "asymmetry": 0.49, "isotope": "17O", "quadrupole_coupling_size_MHz": 2.83, "highest_NQR_line_MHz": 0.812}, "O7": {"Vzz_1e21_V_per_m2": -1.47, "asymmetry": 0.73, "isotope": "17O", "quadrupole_coupling_size_MHz": 0.909, "highest_NQR_line_MHz": 0.251}, "H": {"Vzz_1e21_V_per_m2": 2.86, "asymmetry": 0.04, "isotope": "2H", "quadrupole_coupling_size_MHz": 0.198, "highest_NQR_line_MHz": 0.151}}}, "ground_state": {"method": "r²SCAN+U", "program": "dft", "energy_above_hull_meV_per_atom": 0, "magnetic_order": "ferromagnetic", "kind_of_order_is_decided_in_this_method": false}, "notes_on_the_results": {"notes": ["By Löwdin's projections, V1's d orbitals hold 3.26 electrons, and dxy + dx²−y² − (dxz + dyz)/2 − dz² is −0.08, with z along the axis of Vzz; V2's d orbitals hold 3.25 electrons, and dxy + dx²−y² − (dxz + dyz)/2 − dz² is −0.02, with z along the axis of Vzz. These counts move charge from anions to cations, so they compare only between sites with like neighbours, and to about 0.03 electron. A positive imbalance makes Vzz more positive, but uneven p orbitals, which aren't counted, often outweigh it.", "Where the asymmetry is near 1, Vzz's sign and axis say little.", "The remaining notes are on the crystal's structure and ground state.", "The magnetic order is undecided, since the lowest states are too close to rank with confidence.", "The electrons with a U may settle in several states, and this is the lowest that a search found in this cell."]}, "run_times": {"this_property": ["r²SCAN+U single point with electric field gradients (30 atoms, 100 k-points, spin-polarised): 59 s on 16 vCPUs (AMD EPYC).", "r²SCAN+U single point (30 atoms, 100 k-points, spin-polarised): 78 s on 16 vCPUs (AMD EPYC).", "Together these used 37 vCPU-minutes."]}}